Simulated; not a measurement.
{"formula": "Ca4P2Te", "space_group": "Fd-3m", "property": "band gap under pressure", "method": {"name": "r²SCAN+rVV10, from cells of slightly less and more volume with the shape and atoms relaxed, at 0 K", "program": "dft", "known_error": "In our tests of r²SCAN on nine mostly stiff crystals without moments, the gap's dE/d ln V was on average 1.0 eV from the measured one and its dE/dP 7 meV per GPa, though a soft crystal's error per GPa can be many times that."}, "notes": ["The slopes leave out spin–orbit coupling, which can change them.", "The remaining notes are on the crystal's structure and ground state.", "The gap in r²SCAN+rVV10 is typically 20 to 30% too narrow, by our tests."], "caution": "Some of these results are doubtful; see the notes after them.", "values": {"gap_slope_with_pressure_meV_per_GPa": -6.4, "gap_slope_with_log_volume_eV": 0.25, "least_direct_gap_slope_with_log_volume_eV": 0.22, "hydrostatic_bulk_modulus_GPa": 38.9}, "structure": {"origin_choice": 2, "cell": {"a": 12.287}, "sites": [["Ca", "32e", 0.2312, 0.2312, 0.2312], ["P", "16c", 0, 0, 0], ["Te", "8b", 0.375, 0.375, 0.375]], "relaxed_in": "r²SCAN+rVV10", "starting_structure": "a calculated one from the Alexandria database"}, "ground_state": {"method": "r²SCAN+rVV10", "program": "dft", "energy_above_hull_meV_per_atom": 77, "band_gap_eV": 1.84, "band_gap_with_spin_orbit_eV": 1.84, "magnetic_order": "none"}, "notes_on_the_results": {"notes": ["With 2% less and more volume (steps of 0.02 in ln V), and the shape and atoms relaxed, the pressure changes by +0.81 and −0.75 GPa, which is a bulk modulus of 38.9 GPa.", "The r²SCAN+rVV10 gap changes by −6 meV when squeezed and by +4 meV when stretched, so dE/d ln V is 0.25 eV and dE/dP is −6.4 meV per GPa.", "The least direct gap changes by −5 meV when squeezed and by +3 meV when stretched, so its dE/d ln V is 0.22 eV and its dE/dP is −5.7 meV per GPa.", "A slope of under 1 eV in the volume is within the method's error, so even its sign is unsure.", "The remaining notes are on the crystal's structure and ground state.", "The crystal's relaxation began in space group I4_1/amd with 14 atoms in the primitive cell, and ended within 0.03 Å of the higher symmetry of space group Fd-3m.", "The crystal lies 77 meV per atom above another structure of this formula, one built by analogy with a form of Ca₄Sb₂Te, in space group I-42d."]}, "run_times": {"this_property": ["r²SCAN+rVV10 relaxation in a fixed cell, 5 runs (14 atoms, 5×5×5 k-mesh): from 8 s (1 step) to 18 s (3 steps) on 16 vCPUs (AMD EPYC), summing to 59 s.", "r²SCAN+rVV10 single point with band energies, 3 runs (14 atoms, 3×3×3 k-mesh, bands at 33 k-points): 8 to 10 s each on 16 vCPUs (AMD EPYC), summing to 26 s.", "Together these used 23 vCPU-minutes."]}}